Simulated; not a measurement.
{"formula": "MgMnV2O6", "space_group": "Cm", "property": "Bader charges", "method": {"name": "r²SCAN+U (U = 1.7 eV on Mn and 1 eV on V), with Bader's analysis of the density", "program": "our DFT code", "known_error": "In our tests on over 100 crystals, our DFT code's and VASP's mean charges of an element differed by 0.01 e in the median, and by about 0.3 e at most, in perchlorates, where our DFT code's match a calculation with all the electrons."}, "notes": ["Sites are numbered by element in the order of the structure's list, and are given only where an element's atoms differ by 0.05 e or more.", "A Bader charge is not an oxidation state: in a salt it's usually smaller, and in an alloy it also counts how the atoms share the space.", "Our own script averages the atoms' charges, and gives any maximum of the density on a bond between two like atoms of a non-metal or metalloid to those atoms.", "The remaining notes are on the crystal's structure and ground state.", "In our tests on oxides, the gap in r²SCAN with a U missed measured ones by 0.5 eV on average, and was about as often too wide as too narrow.", "r²SCAN+U can choose the wrong magnetic order, or give one to a crystal that really has none."], "caution": "The crystal's structure or ground state is in some doubt; see the notes after the results.", "structure": {"cell": {"a": 9.626, "b": 3.805, "c": 6.861, "beta": 88.57}, "sites": [["Mg", "2a", 0, 0, 0], ["Mn", "2a", 0.3959, 0, 0.297], ["V", "2a", 0.0609, 0, 0.5507], ["V", "2a", 0.3392, 0, 0.7582], ["O", "2a", 0.1671, 0, 0.832], ["O", "2a", 0.2351, 0, 0.4854], ["O", "2a", 0.4311, 0, 0.9991], ["O", "2a", 0.5095, 0, 0.5706], ["O", "2a", 0.893, 0, 0.7391], ["O", "2a", 0.9829, 0, 0.2965]], "relaxed_in": "r²SCAN+U (U = 1.7 eV on Mn and 1 eV on V)", "starting_structure": "a calculated one from the Materials Project"}, "values": {"mean_charges_e": {"Mg": 1.76, "Mn": 1.54, "V": 2.19, "O": -1.28}, "charges_of_unlike_sites_e": {"O1": -1.19, "O2": -1.14, "O3": -1.42, "O4": -1.25, "O5": -1.29, "O6": -1.38}, "mean_basin_volumes_Å3": {"Mg": 5.0, "Mn": 12.3, "V": 7.2, "O": 15.1}}, "ground_state": {"method": "r²SCAN+U", "program": "our DFT code", "energy_above_hull_meV_per_atom": 82, "magnetic_order": "antiferromagnetic"}, "notes_on_the_results": {"notes": ["The basins leave out 2% of the cell, where the density is under 0.001 electrons per bohr³.", "The remaining notes are on the crystal's structure and ground state.", "Another structure of this formula, one from the Materials Project in space group Cm too but with its atoms arranged differently, lies 26 meV per atom below the crystal."]}, "run_times": {"this_property": ["Our DFT code, r²SCAN+U single point with Bader charges (20 atoms, 168 k-points, spin-polarised): 94 s on 16 vCPUs (AMD EPYC)."]}}